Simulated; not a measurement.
{"series": "Ions by the loss of NH2 from HfCp₄₋ₙ(NH2)ₙ, in the gas", "what_changes": "the number of Cp ligands that NH2 replaces, n", "about": "These values are gathered from the members' own records, and the series may have further members that aren't given here. A pair of members is compared in the methods that have both. The methods disagree on it if two put it in opposite orders, each by more than any stated margin, and it's otherwise too close to tell if one is within that margin. Signs are counted likewise. A percentage is null where the mean size is within the margin. Agreement between methods doesn't show that they're right.", "quantities": [{"quantity": "the threshold at 0 K of dissociative attachment, with the electron on what is lost, in eV", "methods_and_checks": ["A threshold is the least energy that an electron has to bring for the parts at rest, with no barrier or resonance calculated, and a negative one means that the step gives out energy. Single points in PySCF, in a triple-zeta basis with diffuse functions (quadruple zeta for CCSD(T)), on ωB97X-D3(BJ) structures, with a shared spin–orbit shift and, unless the value is vertical, zero-point energy. A member may never have been made. Each ion has the lowest form that any start reached. Other isomers weren't searched for, and may lie lower. Thresholds of attachment aren't checked against measurements."], "members": [{"member": "e⁻ + HfCp2(NH2)2 → HfCp2(NH2) + NH2⁻", "ωB97M-V": 3.08, "PBE0-D3(BJ)": 3.03, "r²SCAN-D4": 2.99, "B2GP-PLYP-D3(BJ)": 3.11}, {"member": "e⁻ + HfCp(NH2)3 → HfCp(NH2)2 + NH2⁻", "ωB97M-V": 3.75, "PBE0-D3(BJ)": 3.69, "r²SCAN-D4": 3.65, "B2GP-PLYP-D3(BJ)": 3.75}, {"member": "e⁻ + Hf(NH2)4 → Hf(NH2)3 + NH2⁻", "ωB97M-V": 3.95, "PBE0-D3(BJ)": 3.87, "r²SCAN-D4": 3.81, "B2GP-PLYP-D3(BJ)": 3.95, "CCSD(T)": 3.82}], "agreement": {"margin": 0.05, "all methods": {"on_each_member's_sign": {"agree": 3, "disagree": 0}, "on_each_pair's_order": {"agree": 3, "disagree": 0}}, "PBE0-D3(BJ) against ωB97M-V": {"on_each_member's_sign": {"agree": 3, "disagree": 0}, "on_each_pair's_order": {"agree": 3, "disagree": 0}, "mean_difference": -0.0633, "mean_absolute_difference_as_percent_of_the_mean_size": 1.8, "mean_absolute_difference_in_changes_between_members_as_percent_of_their_mean_size": 3.4}, "r²SCAN-D4 against ωB97M-V": {"on_each_member's_sign": {"agree": 3, "disagree": 0}, "on_each_pair's_order": {"agree": 3, "disagree": 0}, "mean_difference": -0.11, "mean_absolute_difference_as_percent_of_the_mean_size": 3.1, "mean_absolute_difference_in_changes_between_members_as_percent_of_their_mean_size": 5.7}, "B2GP-PLYP-D3(BJ) against ωB97M-V": {"on_each_member's_sign": {"agree": 3, "disagree": 0}, "on_each_pair's_order": {"agree": 3, "disagree": 0}, "mean_difference": 0.01, "mean_absolute_difference_as_percent_of_the_mean_size": 0.3, "mean_absolute_difference_in_changes_between_members_as_percent_of_their_mean_size": 3.4}}}, {"quantity": "the threshold at 0 K of dissociative ionisation, in eV", "methods_and_checks": ["A threshold is the least energy that an electron has to bring for the parts at rest, with no barrier or resonance calculated, and a negative one means that the step gives out energy. Single points in PySCF, in a triple-zeta basis with diffuse functions (quadruple zeta for CCSD(T)), on ωB97X-D3(BJ) structures, with a shared spin–orbit shift and, unless the value is vertical, zero-point energy. A member may never have been made. Each ion has the lowest form that any start reached. Other isomers weren't searched for, and may lie lower. The check that follows covers only the members that are marked as within it. On 16 measured thresholds of dissociative ionisation (of halomethanes, three hydrides and three carbonyls), ωB97M-V is off by a mean of 0.25 eV (2.1%), which passes the limit of 3% that was set beforehand, as do its trends."], "members": [{"member": "e⁻ + HfCp2(NH2)2 → HfCp2(NH2)⁺ + NH2 + 2 e⁻", "ωB97M-V": 9.02, "PBE0-D3(BJ)": 8.87, "r²SCAN-D4": 8.93, "B2GP-PLYP-D3(BJ)": 9.01}, {"member": "e⁻ + HfCp(NH2)3 → HfCp(NH2)2⁺ + NH2 + 2 e⁻", "ωB97M-V": 9.89, "PBE0-D3(BJ)": 9.74, "r²SCAN-D4": 9.78, "B2GP-PLYP-D3(BJ)": 9.89}, {"member": "e⁻ + Hf(NH2)4 → Hf(NH2)3⁺ + NH2 + 2 e⁻", "ωB97M-V": 10.39, "PBE0-D3(BJ)": 10.21, "r²SCAN-D4": 10.18, "B2GP-PLYP-D3(BJ)": 10.37, "CCSD(T)": 10.4}], "agreement": {"margin": 0.05, "all methods": {"on_each_member's_sign": {"agree": 3, "disagree": 0}, "on_each_pair's_order": {"agree": 3, "disagree": 0}}, "PBE0-D3(BJ) against ωB97M-V": {"on_each_member's_sign": {"agree": 3, "disagree": 0}, "on_each_pair's_order": {"agree": 3, "disagree": 0}, "mean_difference": -0.16, "mean_absolute_difference_as_percent_of_the_mean_size": 1.6, "mean_absolute_difference_in_changes_between_members_as_percent_of_their_mean_size": 2.2}, "r²SCAN-D4 against ωB97M-V": {"on_each_member's_sign": {"agree": 3, "disagree": 0}, "on_each_pair's_order": {"agree": 3, "disagree": 0}, "mean_difference": -0.137, "mean_absolute_difference_as_percent_of_the_mean_size": 1.4, "mean_absolute_difference_in_changes_between_members_as_percent_of_their_mean_size": 8.8}, "B2GP-PLYP-D3(BJ) against ωB97M-V": {"on_each_member's_sign": {"agree": 3, "disagree": 0}, "on_each_pair's_order": {"agree": 3, "disagree": 0}, "mean_difference": -0.01, "mean_absolute_difference_as_percent_of_the_mean_size": 0.1, "mean_absolute_difference_in_changes_between_members_as_percent_of_their_mean_size": 1.5}}}]}